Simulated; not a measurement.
{"formula": "Ag2GaAlTe4", "space_group": "I-4", "property": "relaxed structure and formation energy", "method": {"name": "r²SCAN+rVV10", "program": "dft", "known_error": "On compounds with a large volume per atom in our tests, it missed measured formation enthalpies by 0.06 eV per atom and volumes by 1.7% on average. Its competing phases and elements may have used one too. Put on one zero, their energies agreed within 0.13 meV per atom in nine of ten, but about one magnetic run in fifty ended in another state."}, "notes": ["A learned potential took the relaxation's first steps, and DFT finished it. No distortion of lower symmetry was looked for, except any that an order of spins or orbitals brings, so the crystal may be unstable against one.", "The values with spin–orbit coupling rest on a further run, with no atom moved. All the others leave it out.", "The hull is built from a list of measured and predicted phases of these elements, in the same method. Most of those were relaxed by a learned potential and then loosely by DFT, which in a few left the potential's cell as it was.", "In our tests the cohesive energies of 22 transition metals missed by 0.4 eV per atom on average, and a compound carries its elements' errors in proportion.", "A label such as Ag1 counts that element's sites, in the structure's order.", "The formation energy is relative to fcc Ag, α-Ga, fcc Al and trigonal Te.", "Our list of phases has no other structure of this formula, so none was compared.", "r²SCAN+rVV10 puts Cu's and Ag's filled d levels too high, so such a compound's gap is typically 0.6 to 1.1 eV too narrow, and can close.", "With spin–orbit coupling a gap in r²SCAN+rVV10 is usually too narrow, so it needn't be nearer the real one than the gap without."], "values": {"formation_energy_eV_per_atom": -0.349, "energy_above_hull_meV_per_atom": 1, "cohesive_energy_eV_per_atom": 3.24, "band_gap_eV": 1.19, "gap_is_direct": true, "least_direct_gap_eV": 1.19, "density_g_per_cm3": 5.66, "volume_Å3_per_atom": 30.19, "magnetic_order": "none", "formation_energy_with_spin_orbit_eV_per_atom": -0.34, "band_gap_with_spin_orbit_eV": 1.02, "least_direct_gap_with_spin_orbit_eV": 1.02, "dimensions_of_bonding": 3, "is_polar": false, "nearest_neighbours_Å": {"Al–Te": 2.62, "Ga–Te": 2.63, "Ag–Te": 2.77}, "neighbours": {"Ag1": "4 Te at 2.78 Å [AgTe₄ tetrahedron, angles 107 to 114°]", "Ag2": "4 Te at 2.77 Å [AgTe₄ tetrahedron, angles 107 to 115°]", "Ga": "4 Te at 2.63 Å [GaTe₄ tetrahedron]", "Al": "4 Te at 2.62 Å [AlTe₄ tetrahedron]", "Te": "1 Al at 2.62 Å, 1 Ga at 2.63 Å and 2 Ag at 2.77 and 2.78 Å"}, "lowest_mixture_of_other_formulas": [{"formula": "AgAlTe2", "space_group": "I-42d", "share_of_atoms": 0.5, "formation_energy_eV_per_atom": -0.398, "structure_is_from": "the Materials Project"}, {"formula": "AgGaTe2", "space_group": "I-42d", "share_of_atoms": 0.5, "formation_energy_eV_per_atom": -0.301, "structure_is_from": "the Materials Project"}], "energy_above_that_mixture_meV_per_atom": 1}, "structure": {"cell": {"a": 6.339, "c": 12.021}, "sites": [["Ag", "2a", 0, 0, 0], ["Ag", "2c", 0, 0.5, 0.25], ["Ga", "2b", 0, 0, 0.5], ["Al", "2d", 0, 0.5, 0.75], ["Te", "8g", 0.2305, 0.25, 0.6254]], "relaxed_in": "r²SCAN+rVV10", "before_relaxation": {"source": "a calculated one from the Open Quantum Materials Database", "space_group": "I-4", "cell": {"a": 6.43, "c": 12.234}, "sites": [["Ag", "2a", 0, 0, 0], ["Ag", "2c", 0, 0.5, 0.25], ["Ga", "2b", 0, 0, 0.5], ["Al", "2d", 0, 0.5, 0.75], ["Te", "8g", 0.2303, 0.2503, 0.6253]]}}, "notes_on_the_results": {"notes": ["Through its 4 Te, each Ag shares corners with 4 Ag (Ag–Te–Ag 104°), 4 Ga and 4 Al. Through its 4 Te, Ga shares corners with 8 Ag and 4 Al. Through its 4 Te, Al shares corners with 8 Ag and 4 Ga.", "The relaxed crystal is itself among the listed phases, one from OQMD.", "No moments survive from a start with parallel spins.", "The band gap is direct, at Γ."]}, "run_times": {"relaxation_and_ground_state": ["The learned potential PET-MAD, first guess at the structure, which DFT may not use (8 atoms): 11 s on 4 vCPUs (AMD EPYC).", "r²SCAN+rVV10 single point, 2 runs (8 atoms): 7 s (3×3×3 k-mesh) and 13 s (36 k-points, spin-polarised) on 4 vCPUs (Intel Xeon).", "r²SCAN+rVV10 single point (8 atoms, 144 k-points): 12 s on 16 vCPUs (AMD EPYC).", "r²SCAN+rVV10 relaxation (8 atoms, 36 k-points, 5 steps): 12 s on 4 vCPUs (Intel Xeon Gold 6455B).", "r²SCAN+rVV10 single point with band energies, 2 runs (8 atoms, 36 k-points): 18 s (bands at 62 k-points) and 18 s (bands at 18 k-points) on 4 vCPUs (Intel Xeon).", "r²SCAN+rVV10+SOC single point with band energies (8 atoms, 3×3×3 k-mesh, bands at 9 k-points): 19 s on 4 vCPUs (AMD EPYC 9R45).", "r²SCAN+rVV10+SOC single point with band energies (8 atoms, 3×3×3 k-mesh, with a search for the band edges over many further k-points): 25 s on 16 vCPUs (Intel Xeon).", "Together these used 16 vCPU-minutes."]}}